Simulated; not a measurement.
{"material": "amorphous SiO₂/largely crystalline HfO₂ with an oxide layer of 75% Po and 25% Dy", "family": "dipole layers between amorphous silica and largely crystalline hafnia", "design": {"dopant": "Dy", "codopant": "Po", "share": 75}, "added_cations_1e14_per_cm2": {"Dy": 1.81, "Po": 5.44}, "method": "Learned potentials made this structure. NEP89 quenched the two films, and PET-MAD relaxed them, and then, with every mass set to 25 u, melted the middle of the stack at 5000 K, held it at 3200 K for 4.5 ps, cooled it to 1400 K in 9 ps and then to 100 K, and relaxed it. r²SCAN in our DFT code at 500 eV (PAW, Γ point, dipole correction) then relaxed it for up to 12 steps, towards 0.12 eV/Å. Atoms tagged 0 stayed where the potentials put them, and those tagged 2 moved as one body. The undoped stacks' and crystalline oxides' values were calculated beforehand in our DFT code, with the same PAW files. A threshold shift is the vacuum step of a blank, which is the same stack with a layer of HfO₂, less this stack's. The learned potential is poor for open 4f shells, so it melted Y in place of Dy, and only the DFT relaxation tells the two apart. There Dy is trivalent, with its 4f electrons held in the core, so their levels are left out of the gap.", "check_against_measurements": "This method missed its check: for six elements, differences between mean shifts were 0.32 V off, where 0.25 was allowed and predicting no change gives 0.44. That supports a large change's direction, and not its size. The other quantities are unchecked. Measured with Dy alone, in other stacks: about −0.25 V from a 1 nm cap, of which an unknown share reached the interface (Van Elshocht et al., Journal of Vacuum Science and Technology B 27, 209, 2009). No measured shift was compared for Po.", "limits": "There is no silicon channel, gate metal or fixed charge, and the layer was put at the interface by hand. The potentials have no explicit long-range electrostatics. PET-MAD's energies favour large dipoles more than r²SCAN's do, so it probably exaggerates differences between layers. The slab's free faces can set its gap. The melt's height is fixed by an assumed volume for each oxide, which the added thickness mostly repeats.", "note": "This is one small glass. Its step scatters from glass to glass by 0.6 to 1.2 V, depending on the layer, so only the mean of many is a prediction. A state's shares are as our DFT code divides it among the atoms, and another division would give other shares.", "caution": "Some of these results are doubtful; see the notes after them.", "zero_of_the_shifts": "The blank only adds HfO₂ to HfO₂, which should shift nothing, yet its vacuum step lies 0.26 ± 0.05 V from that of the stack with no layer, for an unknown cause. So the zero of these shifts is unsure by about that much, and those from the blank were mostly more negative than the measured ones.", "threshold_shift_of_all_cells_V": {"mean": -0.756, "standard_error": 0.068, "cells": 127, "mean_from_the_stack_with_no_layer": -0.495}, "r2SCAN": {"vacuum_step_hafnia_less_silica_eV": -0.396, "slab_gap_eV": 2.755, "highest_filled_state_shares": {"O": 0.92, "Si": 0.0, "Hf": 0.05, "Po": 0.02, "Dy": 0.0}, "lowest_empty_state_shares": {"O": 0.47, "Si": 0.02, "Hf": 0.02, "Po": 0.48, "Dy": 0.0}, "threshold_shift_V": -0.611, "largest_force_left_eV_per_angstrom": 0.106, "dopants": {"Dy": {"effective_coordination_number": 4.49, "oxygen_bond_angstrom": 2.225, "share_of_its_oxygens_on_Si": 0.1, "share_of_its_oxygens_on_Hf": 0.6}, "Po": {"effective_coordination_number": 4.27, "oxygen_bond_angstrom": 2.13, "share_of_its_oxygens_on_Si": 0.13, "share_of_its_oxygens_on_Hf": 0.7}}, "Si_O_Si_bridges": 44, "oxygens_on_one_Si": 8, "O_O_bonds": 0}, "structure_from_the_learned_potentials": {"cell_angstrom": [10.5, 10.5, 29.0], "elements": "O Si O Si O O O O O O Si O Si O O O O Si O Si O O O Si O O Si O O O O Si Si Si O O Si O Si O O O O O O O Si Si Si O Si O Si Si O Si O O O O Si O Si Si O O O O O O Si O O Hf O O Hf Hf Hf Hf O Hf O O Hf O Hf Hf Hf Hf O Hf O O O Hf O O Hf Hf O O O O O O O O O O O Hf Hf O O O O O Hf O Hf Hf O Hf Hf O O O Hf O O O O O O O Hf O O O O O O O O O O Po O O Po O O O Dy O Po O O Po O Po O Po O Dy O", "tags": "01110011101001001010010001100110000011100011000111010000011110111111101121121222211212222111122112211222212212121121222121121112222112111112121111111111111111111111111", "positions_angstrom": [[3.092, 1.121, 7.377], [10.395, 7.891, 11.476], [5.117, 6.391, 9.697], [7.365, 9.036, 10.893], [2.183, 6.984, 5.586], [3.866, 6.94, 7.627], [1.822, 2.12, 9.494], [0.116, 6.722, 10.364], [4.462, 8.609, 14.841], [9.058, 6.115, 8.295], [2.436, 9.642, 10.637], [5.565, 9.463, 7.219], [1.804, 0.98, 8.343], [10.451, 4.293, 9.099], [3.583, 2.873, 5.563], [0.832, 9.074, 6.225], [9.12, 2.014, 10.17], [8.568, 6.41, 6.785], [2.029, 10.043, 9.122], [7.041, 9.083, 7.781], [3.903, 4.361, 7.86], [0.609, 3.614, 14.432], [1.005, 6.893, 7.898], [4.42, 4.039, 6.346], [9.868, 6.897, 5.896], [6.134, 8.106, 11.549], [1.138, 6.945, 17.224], [9.535, 0.22, 5.217], [8.294, 2.97, 7.846], [2.873, 0.591, 11.34], [1.106, 8.994, 11.333], [8.001, 0.454, 5.749], [0.483, 0.132, 5.951], [3.167, 1.306, 5.772], [6.786, 10.088, 5.011], [8.024, 4.979, 6.162], [2.97, 5.021, 11.365], [7.351, 5.345, 12.678], [8.091, 4.196, 11.849], [7.524, 7.674, 7.027], [7.779, 2.079, 5.571], [0.487, 0.898, 7.398], [7.099, 8.838, 9.33], [1.177, 2.462, 12.099], [7.997, 10.326, 7.278], [5.934, 3.531, 6.553], [3.774, 6.914, 5.982], [9.013, 3.418, 9.28], [2.342, 2.127, 11.039], [10.456, 7.336, 12.997], [7.532, 3.424, 6.494], [5.981, 0.166, 17.076], [3.947, 5.738, 8.733], [5.308, 9.598, 5.622], [4.627, 8.132, 5.271], [0.841, 7.464, 6.374], [4.285, 0.281, 5.205], [3.656, 8.54, 10.76], [7.328, 0.133, 11.182], [8.842, 8.463, 11.297], [8.345, 1.406, 11.525], [4.343, 5.45, 5.518], [0.027, 5.97, 8.933], [4.774, 7.341, 10.997], [7.451, 2.694, 12.072], [1.695, 4.992, 12.355], [3.416, 3.403, 11.247], [2.722, 5.508, 9.82], [9.254, 0.903, 12.737], [1.712, 0.873, 5.14], [0.629, 3.811, 12.837], [9.665, 4.192, 12.304], [3.68, 3.035, 21.982], [2.695, 4.23, 16.736], [4.415, 8.796, 19.075], [8.88, 8.281, 23.936], [9.893, 6.451, 20.021], [10.177, 3.03, 23.565], [2.266, 8.283, 22.464], [4.929, 3.031, 23.566], [6.401, 10.031, 22.174], [8.391, 8.1, 16.978], [3.483, 5.766, 17.787], [8.929, 6.53, 21.979], [9.579, 10.205, 19.868], [8.88, 1.283, 23.936], [10.177, 6.53, 23.564], [10.178, 10.03, 23.565], [7.514, 1.281, 22.461], [9.984, 4.045, 16.029], [5.026, 5.508, 19.929], [4.563, 2.884, 19.925], [2.343, 1.51, 20.354], [8.929, 10.03, 21.979], [3.631, 8.284, 23.94], [8.572, 3.036, 19.835], [3.586, 5.206, 15.09], [3.631, 4.787, 23.94], [2.265, 4.784, 22.465], [3.242, 6.435, 19.748], [1.056, 5.599, 16.347], [0.821, 4.781, 23.987], [3.631, 1.284, 23.939], [8.88, 4.782, 23.937], [1.152, 6.533, 22.176], [10.21, 1.775, 19.622], [8.931, 3.031, 21.978], [6.074, 8.28, 23.984], [10.4, 0.812, 16.12], [6.402, 3.03, 22.176], [0.905, 10.07, 18.88], [4.928, 10.03, 23.566], [1.062, 10.001, 16.848], [7.889, 1.147, 20.357], [6.073, 1.28, 23.987], [1.182, 6.592, 18.798], [1.151, 3.031, 22.177], [1.152, 10.033, 22.176], [7.515, 4.781, 22.461], [9.191, 5.764, 15.272], [2.264, 1.282, 22.465], [6.74, 6.393, 19.442], [2.458, 8.251, 20.398], [7.514, 8.281, 22.461], [2.903, 10.121, 19.568], [7.046, 7.196, 15.488], [6.062, 4.492, 15.256], [3.68, 10.032, 21.981], [4.928, 6.53, 23.565], [6.401, 6.53, 22.174], [3.68, 6.534, 21.98], [8.589, 9.702, 18.175], [8.71, 8.968, 15.124], [0.822, 8.281, 23.988], [6.464, 7.811, 17.844], [10.307, 4.363, 19.941], [1.269, 3.066, 19.437], [3.338, 3.165, 18.424], [7.238, 8.075, 20.38], [0.822, 1.28, 23.989], [2.407, 4.691, 20.371], [6.073, 4.78, 23.987], [3.528, 2.644, 15.622], [6.453, 5.212, 17.565], [4.694, 0.9, 19.681], [4.027, 6.175, 11.967], [2.073, 9.896, 14.92], [5.319, 6.421, 16.281], [0.012, 8.096, 16.919], [8.684, 3.601, 17.806], [8.409, 6.97, 13.847], [10.076, 8.345, 20.354], [8.762, 6.616, 18.416], [6.406, 3.012, 19.171], [4.269, 0.322, 15.784], [7.84, 4.959, 20.377], [4.733, 3.409, 14.126], [2.392, 7.861, 16.6], [5.722, 1.68, 14.637], [6.858, 3.194, 16.922], [2.907, 0.11, 17.499], [6.145, 9.895, 18.968], [8.421, 2.849, 15.43], [2.605, 7.991, 14.513], [8.074, 4.383, 10.218], [8.772, 0.68, 14.784], [0.947, 3.347, 17.417]]}, "structure_after_r2SCAN": {"cell_angstrom": [10.5, 10.5, 29.0], "elements": "O Si O Si O O O O O O Si O Si O O O O Si O Si O O O Si O O Si O O O O Si Si Si O O Si O Si O O O O O O O Si Si Si O Si O Si Si O Si O O O O Si O Si Si O O O O O O Si O O Hf O O Hf Hf Hf Hf O Hf O O Hf O Hf Hf Hf Hf O Hf O O O Hf O O Hf Hf O O O O O O O O O O O Hf Hf O O O O O Hf O Hf Hf O Hf Hf O O O Hf O O O O O O O Hf O O O O O O O O O O Po O O Po O O O Dy O Po O O Po O Po O Po O Dy O", "tags": "01110011101001001010010001100110000011100011000111010000011110111111101121121222211212222111122112211222212212121121222121121112222112111112121111111111111111111111111", "positions_angstrom": [[3.092, 1.121, 7.377], [10.426, 7.882, 11.471], [5.126, 6.376, 9.69], [7.384, 9.004, 10.878], [2.183, 6.984, 5.586], [3.866, 6.94, 7.627], [1.827, 2.136, 9.462], [0.125, 6.712, 10.353], [4.393, 8.402, 14.678], [9.058, 6.115, 8.295], [2.459, 9.64, 10.617], [5.565, 9.463, 7.219], [1.804, 0.98, 8.343], [10.463, 4.288, 9.076], [3.583, 2.873, 5.563], [0.832, 9.074, 6.225], [9.149, 1.985, 10.127], [8.568, 6.41, 6.785], [2.036, 10.042, 9.107], [7.041, 9.083, 7.781], [3.903, 4.361, 7.86], [0.631, 3.5, 14.367], [1.005, 6.893, 7.898], [4.42, 4.039, 6.346], [9.868, 6.897, 5.896], [6.158, 8.074, 11.541], [1.063, 6.781, 17.035], [9.535, 0.22, 5.217], [8.294, 2.97, 7.846], [2.9, 0.596, 11.302], [1.14, 8.978, 11.307], [8.001, 0.454, 5.749], [0.483, 0.132, 5.951], [3.167, 1.306, 5.772], [6.786, 10.088, 5.011], [8.024, 4.979, 6.162], [2.96, 5.016, 11.349], [7.282, 5.28, 12.596], [8.074, 4.149, 11.809], [7.524, 7.674, 7.027], [7.779, 2.079, 5.571], [0.487, 0.898, 7.398], [7.099, 8.811, 9.321], [1.16, 2.446, 12.019], [7.997, 10.326, 7.278], [5.934, 3.531, 6.553], [3.774, 6.914, 5.982], [9.035, 3.399, 9.261], [2.351, 2.124, 11.0], [10.499, 7.329, 12.974], [7.532, 3.424, 6.494], [5.973, 0.041, 16.93], [3.947, 5.738, 8.733], [5.308, 9.598, 5.622], [4.627, 8.132, 5.271], [0.841, 7.464, 6.374], [4.285, 0.281, 5.205], [3.687, 8.545, 10.738], [7.332, 0.101, 11.142], [8.865, 8.442, 11.27], [8.369, 1.361, 11.472], [4.343, 5.45, 5.518], [0.029, 5.967, 8.925], [4.786, 7.331, 10.989], [7.462, 2.636, 12.014], [1.676, 4.97, 12.318], [3.421, 3.403, 11.216], [2.715, 5.514, 9.806], [9.292, 0.838, 12.653], [1.712, 0.873, 5.14], [0.62, 3.773, 12.789], [9.648, 4.183, 12.285], [3.587, 2.837, 21.763], [2.651, 4.039, 16.508], [4.373, 8.63, 18.868], [8.788, 8.083, 23.717], [9.836, 6.254, 19.836], [10.084, 2.832, 23.345], [2.173, 8.085, 22.244], [4.836, 2.833, 23.347], [6.308, 9.833, 21.955], [8.289, 7.903, 16.814], [3.453, 5.589, 17.552], [8.837, 6.332, 21.76], [9.522, 10.006, 19.67], [8.787, 1.085, 23.717], [10.084, 6.332, 23.345], [10.086, 9.832, 23.346], [7.421, 1.082, 22.242], [9.905, 3.905, 15.914], [4.947, 5.29, 19.711], [4.487, 2.724, 19.727], [2.262, 1.318, 20.133], [8.836, 9.831, 21.76], [3.538, 8.085, 23.721], [8.492, 2.836, 19.639], [3.592, 5.007, 14.905], [3.538, 4.589, 23.721], [2.172, 4.586, 22.246], [3.171, 6.247, 19.539], [1.03, 5.446, 16.147], [0.728, 4.583, 23.768], [3.538, 1.086, 23.72], [8.788, 4.584, 23.718], [1.059, 6.334, 21.956], [10.132, 1.585, 19.406], [8.838, 2.833, 21.759], [5.981, 8.082, 23.765], [10.331, 0.634, 15.965], [6.31, 2.832, 21.956], [0.848, 9.866, 18.672], [4.836, 9.832, 23.346], [1.021, 9.829, 16.654], [7.795, 0.926, 20.12], [5.98, 1.082, 23.768], [1.112, 6.397, 18.602], [1.059, 2.833, 21.958], [1.059, 9.835, 21.957], [7.422, 4.582, 22.242], [9.144, 5.647, 15.168], [2.171, 1.084, 22.246], [6.657, 6.198, 19.236], [2.383, 8.056, 20.181], [7.421, 8.083, 22.242], [2.85, 9.926, 19.372], [6.959, 6.999, 15.254], [6.055, 4.26, 15.061], [3.587, 9.834, 21.762], [4.835, 6.332, 23.346], [6.308, 6.332, 21.955], [3.588, 6.336, 21.761], [8.484, 9.494, 18.008], [8.607, 8.816, 14.96], [0.73, 8.083, 23.769], [6.37, 7.579, 17.625], [10.231, 4.169, 19.764], [1.193, 2.878, 19.246], [3.298, 2.985, 18.199], [7.132, 7.909, 20.157], [0.73, 1.082, 23.769], [2.342, 4.499, 20.147], [5.98, 4.582, 23.767], [3.567, 2.424, 15.446], [6.377, 5.008, 17.362], [4.644, 0.725, 19.531], [4.013, 6.175, 11.946], [2.0, 9.692, 14.71], [5.226, 6.214, 16.087], [-0.074, 7.913, 16.718], [8.615, 3.425, 17.632], [8.384, 6.86, 13.75], [10.012, 8.153, 20.148], [8.68, 6.422, 18.24], [6.336, 2.8, 18.954], [4.285, 0.096, 15.619], [7.741, 4.755, 20.159], [4.782, 3.143, 13.958], [2.322, 7.706, 16.444], [5.755, 1.424, 14.427], [6.79, 3.007, 16.766], [2.866, -0.059, 17.293], [6.093, 9.75, 18.843], [8.385, 2.696, 15.267], [2.533, 7.808, 14.375], [8.08, 4.348, 10.183], [8.679, 0.542, 14.665], [0.883, 3.21, 17.246]]}, "notes_on_the_results": {"known_limit": "Where our DFT code holds a lanthanide's 4f shell in the core, it uses pslibrary's PAW files with an added f projector. That projector was set by agreement with VASP, so a repeat in VASP isn't wholly independent. "}, "run_times": ["melt and quench of 2 cells with the learned potential PET-MAD, 64 runs (167 atoms): 2,096 to 4,806 s each on 4 vCPUs (AMD EPYC, Intel Xeon).", "r²SCAN relaxation in our DFT code, 128 runs (167 atoms): 538 to 2,374 s each on 16 vCPUs (AMD EPYC, Intel Xeon).", "HSE06 single point in our DFT code, 4 runs (167 atoms): 766 to 1,958 s each on 16 vCPUs (AMD EPYC, Intel Xeon)."]}